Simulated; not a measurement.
{"formula": "Sc2RuIn2", "space_group": "I4/mmm", "property": "orbital make-up of the electronic states", "method": {"name": "r²SCAN, with Löwdin's projections of the states", "program": "our DFT code", "known_error": "In our tests on 61 crystals, our DFT code and VASP agreed within 0.05 eV on a centre and 1 point on a share nine times in ten, but another choice of orbitals often changes a share by 10 to 60% of itself, and typically moves a centre by 0.1 eV, or by 0.3 for an early metal's d and 0.7 for a metal's p."}, "notes": ["Our DFT code projects the states on free atoms' orbitals, made orthogonal by Löwdin's method, and our own script averages over energy, so counts and shares are approximate.", "A shell's centre is the mean energy of the middle 80% of its filled states, over all its element's atoms, and its marks are the means around their 10% and 90% points. Its count includes its share of the bonds, so a formally empty shell has one too.", "Energies are from the Fermi level, and states are counted down to −12 eV, or −17 for Sc 3d, In 5s and In 5p. A shell may have gaps between its marks, so its centre is a mean and needn't be a level. Weight in a distant band can pull a mark far out, and the centre too.", "Densities of states are of both spins, and are converged to about 5%, except beside narrow peaks and in dips. Those at the Fermi level are averaged over about 0.1 eV, so beside a steep edge they take in its tail.", "The rest of the states lies in shells that aren't named, such as most elements' outer s, or in no orbital, as between the atoms. Most metals' empty p shells aren't projected on, so their neighbours' counts and shares take in part of that weight.", "The d shell of Sc is wide enough to take in part of the neighbours' states, so its weight in the filled states and at the Fermi level can be too high.", "These states are calculated without spin–orbit coupling, which would split In 5p."], "values": {"filled_shells": {"Sc 3d": {"electrons_per_atom": 1.8, "centre_eV": -2.13, "lower_mark_eV": -4.0, "upper_mark_eV": -0.5}, "Ru 4d": {"electrons_per_atom": 7.5, "centre_eV": -2.32, "lower_mark_eV": -3.4, "upper_mark_eV": -1.3}, "In 5s": {"electrons_per_atom": 1.2, "centre_eV": -5.55, "lower_mark_eV": -8.9, "upper_mark_eV": -1.8}, "In 5p": {"electrons_per_atom": 2.1, "centre_eV": -3.42, "lower_mark_eV": -7.6, "upper_mark_eV": -0.7}}, "states_at_the_fermi_level_per_eV_per_atom": 0.43, "mean_states_per_eV_per_atom_in_ranges_from_the_fermi_level": {"−1.5 to 0 eV": 0.53, "−0.3 to 0 eV": 0.33, "0 to 0.3 eV": 0.48, "0 to 1.5 eV": 0.83}, "shares_at_the_fermi_level_percent": {"Sc 3d": 41, "In 5p": 35, "In 5s": 8, "Ru 4d": 6, "the rest": 9}, "states_at_the_fermi_level_per_eV_per_atom_of_its_element": {"Sc 3d": 0.44, "Ru 4d": 0.13, "In 5s": 0.083, "In 5p": 0.38}}, "structure": {"cell": {"a": 3.217, "c": 19.963}, "sites": [["Sc", "4e", 0, 0, 0.4226], ["Ru", "2a", 0, 0, 0], ["In", "4e", 0, 0, 0.1912]], "relaxed_in": "r²SCAN", "starting_structure": "a calculated one from the Alexandria database"}, "ground_state": {"method": "r²SCAN", "program": "our DFT code", "energy_above_hull_meV_per_atom": 95, "magnetic_order": "none"}, "notes_on_the_results": {"notes": ["Within 1.5 eV of the Fermi level the density of states, per eV and atom and averaged over about 0.1 eV, is highest (1.19) at +1.10 eV. Within 1.5 eV of the Fermi level it is lowest (0.22) at −0.25 eV."]}, "run_times": {"this_property": ["Our DFT code, r²SCAN single point with density of states (5 atoms, 11×11×11 k-mesh, 21×21×21 k-mesh for the density of states): 23 s on 16 vCPUs (Intel Xeon)."]}}